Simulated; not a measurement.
{"formula": "Nb2O5", "space_group": "C2/c", "property": "a dopant's or impurity's charge states, levels and formation energy", "of": {"defect": "Gd on Nb's site"}, "series": ["Guests on Nb's site in Nb2O5 (C2/c)", "Gd on Nb's site in different crystals"], "results": {"r²SCAN": {"method": {"name": "r²SCAN supercell at one k-point, searched from several starting structures in PBEsol, corrected for its size, and set against HSE06's band edges, with the energies of the states that are stable or nearly so from a larger supercell of 168 atoms, with the 4f electrons of Gd held in the core, as many as Gd³⁺ has", "program": "VASP 6.6.1 for the supercells and the alignment of the band edges, and our DFT code for the host's permittivities, gap in HSE06 and competing phases, with our own scripts for the search, the relaxations and the size correction", "known_error": "As it's run here, against 16 measured levels of s and p elements on a site (12 in Si or Ge), this method was 0.09 eV off on average, or 7% of the gap (34% at worst), where guessing mid-gap is 31% off. That passed our mark. It gave no value for 2 more. The tests of the method as it's run here weren't blind: the calculation, and our rules for which values count, were refined after results on those cases had been seen, though nothing was fitted to them. Any level at which the 4f shell of Gd gains or loses an electron is missing, and so is any charge that needs one. Formation energies were checked only for 8 interstitial 3d metals in Si, and were 0.43 eV (16%) from measured ones on average, and mostly too low.", "formation_energies": "They are VASP's, all raised by 0.60 eV, which is our DFT code's difference from it on single points at a charge of −2, each with its own elements. That is because VASP's PAW files here are lighter. At a charge of 0 the shifted energy still lies about 0.15 eV below our DFT code's. The codes' difference can change with the guest's valence and bonds, so at another charge most of that shift may not apply."}, "values": {"host_band_gap_in_HSE06_eV": 4.06, "stable_charges": [0, -2], "further_charges_may_be_stable": true, "transition_levels": [{"charges": "0/-2", "above_valence_band_eV": 1.33, "below_conduction_band_eV": 2.73}], "formation_energy_with_fermi_level_at_valence_band_top_eV": {"0": 4.3, "-2": 6.96}, "formation_energy_with_fermi_level_in_mid_gap_eV": 2.9, "growth_for_these_energies": {"favours_the_defect": "most", "chemical_potentials_from_elements_at_0_K_eV": {"Gd": -8.83, "Nb": -7.36}, "in_equilibrium_with": ["O₂ gas at 1000 K and 1 bar", "solid GdNbO₄ from the Materials Project"]}}, "bader_charges": {"method": "Bader's partition of r²SCAN's density in our DFT code, on VASP's structures and spins, in units of e. They are usually much smaller than formal charges.", "by_the_cell's_charge": {"0": {"guest": 2.26, "atom_that_it_replaces": 2.88, "nearest_neighbours": [{"element": "O", "count": 6, "mean_charge": -1.09, "in_the_perfect_crystal": -1.17}]}, "−2": {"guest": 2.24, "atom_that_it_replaces": 2.88, "nearest_neighbours": [{"element": "O", "count": 6, "mean_charge": -1.18, "in_the_perfect_crystal": -1.17}]}}}, "second_code": {"method": "Our DFT code repeated the stable states in r²SCAN as single points on VASP's structures and spins, with its own PAW files and its own energies of the elements. It then searched each for a lower electronic state, with the spin free and the atoms held. The structures, the band edges, any change in a larger supercell and any hydrogen-like estimate are taken from the first calculation, so those aren't checked.", "levels_above_valence_band": {"(0/−2)": {"VASP_eV": 1.33, "dft_eV": 1.26, "difference_as_percent_of_the_gap": -1.8}}, "formation_energy_from_the_elements_in_mid_gap": {"VASP_eV": 0.83, "dft_eV": 1.43, "difference_as_percent": 71.7}, "search_by_charge": {"0": "It found no state more than 0.05 eV lower.", "−2": "It found no state more than 0.05 eV lower."}}}, "HSE06": {"method": {"name": "HSE06 supercell at one k-point, with the atoms relaxed from where r²SCAN left them after a search in PBEsol, and corrected for its size, with r²SCAN's changes of energy in a larger supercell of 168 atoms, with the 4f electrons of Gd held in the core, as many as Gd³⁺ has", "program": "Our DFT code, after the semilocal runs in VASP 6.6.1, with our own scripts for the search, the relaxations and the size correction", "known_error": "As it's run here, against 18 measured levels of s and p elements on a site (13 in Si or Ge), this method was 0.08 eV off on average, or 9% of the gap (36% at worst), and mostly too high, where guessing mid-gap is 32% off. That passed our mark. The tests of the method as it's run here weren't blind: the calculation, and our rules for which values count, were refined after results on those cases had been seen, though nothing was fitted to them. Any level at which the 4f shell of Gd gains or loses an electron is missing, and so is any charge that needs one."}, "values": {"host_band_gap_eV": 4.08, "stable_charges": [0, -2], "further_charges_may_be_stable": true, "transition_levels": [{"charges": "0/-2", "above_valence_band_eV": 1.33}]}}, "DD-RSH-CAM": {"method": {"name": "DD-RSH-CAM supercell at one k-point, with the atoms relaxed from where r²SCAN left them after a search in PBEsol, and corrected for its size, with r²SCAN's changes of energy in a larger supercell of 168 atoms, with the 4f electrons of Gd held in the core, as many as Gd³⁺ has", "program": "Our DFT code, after the semilocal runs in VASP 6.6.1, with our own scripts for the search, the relaxations and the size correction", "known_error": "As it's run here, against 16 measured levels of s and p elements on a site (13 in Si or Ge), this method was 0.10 eV off on average, or 10% of the gap (42% at worst), and mostly too high, where guessing mid-gap is 31% off. That passed our mark. It gave no value for 2 more. The tests of the method as it's run here weren't blind: the calculation, and our rules for which values count, were refined after results on those cases had been seen, though nothing was fitted to them. Any level at which the 4f shell of Gd gains or loses an electron is missing, and so is any charge that needs one."}, "values": {"host_band_gap_eV": 4.82, "stable_charges": [0, -1, -2], "further_charges_may_be_stable": true, "transition_levels": [{"charges": "0/-1", "above_valence_band_eV": 1.84, "below_conduction_band_eV": 2.98}, {"charges": "-1/-2", "above_valence_band_eV": 1.94, "below_conduction_band_eV": 2.88}]}}}, "formation_energy_from_the_elements_in_mid_gap": {"about": "The guest comes from its element at 0 K, and any atom that it replaces returns to its own, so no compound limits their chemical potentials. The Fermi level is in the middle of HSE06's gap, and each method has its own lowest charge there. The elements have r²SCAN's structures and magnetic orders in each method, but for weak moments and moves worth under 0.05 eV, and any change that r²SCAN found in a larger supercell is added in each. Unless it's noted otherwise, the r²SCAN and rev-vdW-DF2 values are VASP's, shifted by our DFT code's difference from it on single points in r²SCAN. The HSE06 value comes from the same code and supercells as its levels, with no dispersion forces. The rev-vdW-DF2 value comes from single points in VASP on r²SCAN's structures and spins, at each charge within 0.5 eV of the lowest in r²SCAN. HSE06's and rev-vdW-DF2's formation energies haven't been checked against measurements. HSE06's value rests on elemental Nb, and a hybrid is poorly suited to a metal with partly filled d bands. The shift of VASP's values is 0.60 eV upwards. The 4f electrons of Gd are held in the core, in the metal too, which may move all these values alike by some tenths of an eV.", "r²SCAN": {"program": "VASP, shifted towards our DFT code", "charge": -2, "energy_eV": 1.43}, "HSE06": {"program": "our DFT code", "charge": -2, "energy_eV": 1.38, "by_charge_with_fermi_level_at_valence_band_top_eV": {"0": 2.79, "−2": 5.46}}, "rev-vdW-DF2": {"program": "VASP, shifted towards our DFT code", "charge": -2, "energy_eV": 1.33}, "agreement": {"on_the_sign": "they agree", "spread_eV": 0.1, "spread_as_percent_of_the_mean_size": 7}}, "explaining_quantities": {"about": "These are for the first supercell, and the charges that came out stable, except those whose energy is only an estimate. Each functional relaxes from the last one's structure, and stops once it's predicted to gain under 8 meV more (16 in r²SCAN, after its first step), so distances may be a few hundredths of an Å off its own minimum, or still the last one's. One k-point can split bonds that should be equal, by as much as 6% for a soft centre in a narrow gap, and so a splitting of that size doesn't show a real distortion. A guest's move off its site may be false too. Orbitals are Kohn–Sham ones at the supercell's one k-point, which misses the band edges, and count from that functional's own valence-band top with no correction for the cell's charge, so they aren't transition levels. The nearest atoms needn't all be bonded.", "host_band_edges_on_r²SCAN's_structure_with_the_mean_potentials_aligned": {"r²SCAN": {"valence_band_top_eV": 0.0, "conduction_band_bottom_eV": 3.01}, "HSE06": {"valence_band_top_eV": -0.7, "conduction_band_bottom_eV": 3.36}}, "host_static_permittivity_in_r²SCAN_principal_values": [17.1, 30.3, 58.0], "r²SCAN": {"moments_and_shares": "within VASP's atomic spheres", "nearest_atoms_of_the_replaced_atom_Å": {"O": [1.82, 1.93, 1.96, 2.06, 2.13, 2.23]}, "by_charge": {"0": {"nearest_atoms_Å": {"O": [2.17, 2.22, 2.24, 2.28, 2.33]}, "guest_off_its_site_Å": 0.04, "largest_move_of_a_host_atom_Å": 0.8, "the_cell's_moment_μB": 0, "highest_filled_orbital": {"eV": 0.54, "percent_on_the_guest": 2}, "lowest_empty_orbital": {"eV": 3.08, "percent_on_the_guest": 1}}, "-2": {"nearest_atoms_Å": {"O": [2.13, 2.16, 2.21, 2.23, 2.34, 2.36]}, "guest_off_its_site_Å": 0.11, "largest_move_of_a_host_atom_Å": 0.36, "the_cell's_moment_μB": 0, "highest_filled_orbital": {"eV": -0.02, "percent_on_the_guest": 2}, "lowest_empty_orbital": {"eV": 3.11, "percent_on_the_guest": 0}}}}, "HSE06": {"moments_and_shares": "Hirshfeld's and Voronoi's, in our DFT code", "nearest_atoms_of_the_replaced_atom_Å": {"O": [1.78, 1.91, 1.94, 2.07, 2.12]}, "by_charge": {"0": {"nearest_atoms_Å": {"O": [2.22, 2.23, 2.27, 2.31, 2.33]}, "guest_off_its_site_Å": 0.06, "largest_move_of_a_host_atom_Å": 0.84, "the_cell's_moment_μB": 0, "highest_filled_orbital": {"eV": 0.54, "percent_on_the_guest": 1}, "lowest_empty_orbital": {"eV": 4.26, "percent_on_the_guest": 0}}, "-2": {"nearest_atoms_Å": {"O": [2.13, 2.17, 2.23, 2.25, 2.36, 2.38]}, "guest_off_its_site_Å": 0.12, "largest_move_of_a_host_atom_Å": 0.41, "the_cell's_moment_μB": 0, "highest_filled_orbital": {"eV": -0.09, "percent_on_the_guest": 0}, "lowest_empty_orbital": {"eV": 4.27, "percent_on_the_guest": 0}}}}, "DD-RSH-CAM": {"moments_and_shares": "Hirshfeld's and Voronoi's, in our DFT code", "nearest_atoms_of_the_replaced_atom_Å": {"O": [1.77, 1.9, 1.94, 2.06, 2.12]}, "by_charge": {"0": {"nearest_atoms_Å": {"O": [2.2, 2.23, 2.24, 2.27, 2.33, 2.33]}, "guest_off_its_site_Å": 0.07, "largest_move_of_a_host_atom_Å": 0.85, "the_cell's_moment_μB": 0, "highest_filled_orbital": {"eV": 0.59, "percent_on_the_guest": 1}, "lowest_empty_orbital": {"eV": 5.04, "percent_on_the_guest": 0}}, "-1": {"nearest_atoms_Å": {"O": [2.15, 2.22, 2.23, 2.26, 2.28, 2.39]}, "guest_off_its_site_Å": 0.21, "largest_move_of_a_host_atom_Å": 0.43, "the_cell's_moment_μB": 1, "moment_on_the_guest_μB": 0.02, "highest_filled_orbital": {"eV": -0.17, "percent_on_the_guest": 0}, "lowest_empty_orbital": {"eV": 3.98, "percent_on_the_guest": 3}}, "-2": {"nearest_atoms_Å": {"O": [2.13, 2.18, 2.24, 2.26, 2.36, 2.39]}, "guest_off_its_site_Å": 0.12, "largest_move_of_a_host_atom_Å": 0.42, "the_cell's_moment_μB": 0, "highest_filled_orbital": {"eV": -0.12, "percent_on_the_guest": 0}, "lowest_empty_orbital": {"eV": 5.04, "percent_on_the_guest": 0}}}}}, "structure": {"host": {"relaxed_in": "r²SCAN", "relaxed_by": "our DFT code", "cell": {"a": 12.795, "b": 4.893, "c": 5.577, "beta": 104.55}, "sites": [["Nb", "8f", 0.1403, 0.2423, 0.2512], ["O", "4e", 0, 0.1056, 0.25], ["O", "8f", 0.1099, 0.4453, 0.9734], ["O", "8f", 0.2055, 0.07, 0.6279]], "starting_structure": "a measured one from the Crystallography Open Database"}, "defect_in_r²SCAN": {"supercell_vectors_Å": [[6.397, -7.339, 0.03], [-7.823, -2.446, 5.362], [-4.971, -7.339, -5.421]], "the_16_nearest_atoms_from_the_guest_by_charge_Å": {"0": [["O", -1.99, -0.88, 0.02], ["O", 1.15, -1.68, -0.8], ["O", -0.77, 1.26, -1.66], ["O", -0.81, 1.72, 1.19], ["O", 1.89, 1.0, 0.8], ["O", 0.29, -0.8, 2.17], ["O", -2.15, 1.6, -1.37], ["O", -1.04, -1.56, -2.68], ["O", 2.21, 1.49, -1.91], ["Nb", 2.1, 0.14, 2.75], ["O", 2.8, -1.41, 1.55], ["O", 0.96, 3.35, -0.65], ["O", -0.72, -3.3, 1.12], ["Nb", -3.61, -0.08, -0.01], ["Nb", -0.74, -2.34, 2.69], ["Nb", 0.71, -2.36, -2.7]], "-2": [["O", 0.06, 1.08, -1.83], ["O", -1.95, -0.92, 0.01], ["O", 1.25, -1.66, -0.76], ["O", -0.73, 1.74, 1.19], ["O", 1.97, 1.0, 0.75], ["O", 0.41, -0.78, 2.18], ["O", -0.94, -1.57, -2.64], ["O", -2.69, 1.56, -1.16], ["Nb", -3.49, 0.04, -0.01], ["O", -0.59, -3.26, 1.15], ["Nb", 2.19, 0.15, 2.74], ["O", 2.91, -1.4, 1.55], ["Nb", 0.84, -2.31, -2.67], ["O", 1.12, 3.39, -0.65], ["Nb", -0.61, -2.33, 2.73], ["O", 2.65, 1.7, -2.02]]}}}, "notes": {"on all the methods": ["Charges from 0 to −2 were calculated, in a supercell of 70 atoms whose images lie 9.7 Å apart. There, at one mean-value k-point, away from Γ, VASP relaxed 61 defect structures with PBEsol, and then, with r²SCAN, the best at each charge that the defect held. A relaxation stops, often at its first step in the second functional, once it is predicted to gain under 4 meV more in the first or 8 meV in the second (16 after its first step), and that gain is counted. One that runs out of steps may have up to 50 meV left. The size correction (after Kumagai and Oba) uses a static permittivity of 17 to 58 by axis. Of the structures in PBEsol, 16 began from random distortions, at charges of 0 and −2, and eleven of these came to no usable end. Where PBEsol left other forms near the best there, the lowest few were relaxed in r²SCAN too. Last, at 0, 16 in PBEsol began with two of the host's O atoms joined, which led to a lower state at a charge of 0. That stage, with its finds carried to nearby charges, lowered the first supercell's own state by 0.40 eV at 0.", "The 4f electrons of Gd are held in the core, so any band edge, level or trapping that they would bring is left out. No run was made at a positive charge, since the search stops where PBEsol shows no level of the defect's own for more holes, so such a state isn't ruled out.", "This Gd has no valence electron left to give once the defect's charge is −2, so at 0 the further holes are on the host's atoms.", "Only the nearest neighbours are listed, so longer bonds may be left out.", "Every value leaves out spin–orbit coupling, which in r²SCAN hardly changes the host's gap.", "The host was relaxed with its symmetry kept. On a coarser k-mesh that both codes took, VASP's gap with the supercell's PAW files differs from our DFT code's in HSE06 by −0.085 eV (−2.1%), and in DD-RSH-CAM by −0.088 eV (−1.8%). The conduction-band bottom is set by our DFT code's gap, so depths below it from VASP's cells would change by as much against VASP's own.", "DD-RSH-CAM's share of exact exchange comes from the electronic permittivity in r²SCAN, and wasn't made self-consistent. Fitted to the screening in the random-phase approximation on r²SCAN's bands, its inverse range is 1.41 Å⁻¹.", "The search can still miss a lower structure. In 91 settled defects of a random sample, twelve further random starting structures at each charge that they held lowered the least energy at some Fermi level by over 0.1 eV in 11, in r²SCAN's first supercell. The median of those falls was 0.4 eV (17% of the gap), and the largest 1.9 eV. Counting unstable charges too, 27 of 424 states fell by over 0.1 eV. This record's values include no such further random structures.", "At a charge of 0, the search's last stage replaced its earlier state, for a gain of under 0.5 eV. That earlier state could still be the lower in a larger supercell or a hybrid.", "To scale any error here, 0.1 eV is 2.5% of this crystal's gap in HSE06. The tests and other runs of ours that the methods' notes cite mostly used earlier builds of the programs."], "on r²SCAN": ["Aligned by the mean electrostatic potential, HSE06's valence-band top lies 0.70 eV below r²SCAN's, and its conduction-band bottom 0.35 eV above r²SCAN's, whose gap is 3.01 eV with the supercell's settings. Unless it is said below, a deep level stays put while those edges move, so its depth changes by that edge's shift.", "With r²SCAN, VASP also relaxed the states that are stable or nearly so in a larger supercell, of 168 atoms whose images lie 12.8 Å apart, and corrected them likewise. That changed their energies by +0.05 eV at 0, −0.01 eV at −1 with the hole trapped and +0.05 eV at −2. The results include those changes, while the structures and the relaxation that follows a capture are the first cell's. Any other charge takes the change of the nearest one that was repeated without a trapped carrier. Counting from the valence-band top, the first cell alone gave (0/−2) at 1.33 eV.", "The level (0/−2) takes more than one electron at once (negative U), and there the charge −1 lies 0.29 eV higher with its hole self-trapped (and its self-interaction taken out).", "At a charge of −2, it has 6 O at 2.13 to 2.36 Å, where Nb had 6 O at 1.80 to 2.22 Å. At a charge of 0, it has 6 O at 2.17 to 2.33 Å, where Nb had 6 O at 1.80 to 2.22 Å, and 2 O atoms have moved 0.7 to 0.8 Å off their sites, and two O have formed a bond of 1.45 Å.", "The following capture's numbers are only for information, and aren't settled, since one of its two states is never stable. At a charge of −1 the defect can capture an electron from the conduction-band bottom, which frees 3.02 eV. The atoms then move, by 2.6 amu^½ Å in mass-weighted distance, and give 1.27 eV to phonons, so the emission peaks at 1.75 eV. Of that relaxation, 0.35 eV is the correction for the cell's size, mostly for the ions' polarisation beyond it. The motion and its forces are only those within the cell. By the forces that set off that motion, the phonons' mean energy is 55 meV, and so the Huang–Rhys factor is 23. That makes the band 0.62 eV wide at half its height in the cold, and 0.70 eV at 300 K. The two states' parabolas cross 0.60 eV up, which is the classical barrier to capture without light. Any error in HSE06's gap passes into these energies. This capture is at the level (−1/−2), 1.04 eV above the valence-band top and 3.02 eV below the conduction-band bottom. That isn't among the levels above, since the state at a charge of −1 misses being stable by 0.29 eV where it comes nearest. In that state the hole traps itself. 67% of its orbital is on one O, with 15% in all on two more O nearby. The first O's bond to Nb, of 1.82 Å, lengthens by 0.19 Å, and its bond to Gd, of 2.13 Å, lengthens by 0.06 Å.", "With the Fermi level at the valence-band top, the formation energy is 5.92 eV at a charge of −1. By these runs that charge is never stable.", "O₂ is taken as no richer than at 1000 K and 1 bar, and all else is at 0 K. With the Fermi level less than 0.58 eV below the conduction-band bottom its energy is below zero, so it would form until it had pushed the Fermi level back.", "In such a compound of Nb, HSE06's gap may be too wide as well as too narrow, and the levels' depths err with it. The edges' error also passes into the formation energies of charged states, and of those with a shallow or localised carrier.", "The chemical potentials rest on energies at 0 K in r²SCAN, by our DFT code, of the elements, the host and any competing phases, each relaxed within its symmetry and searched for lower magnetic states in small cells. Those phases were picked from lists of known and predicted crystals by earlier calculations and learned potentials' estimates, so one may have been missed. Unmeasured cells that seem to be only the host with a little of the guest weren't counted.", "In our DFT code's runs too the 4f electrons of Gd were held in the core, which can put a potential that is counted from the metal some tenths of an eV off.", "Between the charges 0 and −2 this Gd's Bader charge changes by only 0.02 e, so the carriers that make that difference probably lie mostly on the host's atoms."], "on HSE06": ["Our DFT code then relaxed the perfect cell and three of the defect's structures in HSE06, on the same lattice. The perfect cell's atoms moved by up to 0.11 Å, which gained 1.05 eV, and the defect's structures were given the same moves beforehand. The valence-band top and the gap of 4.08 eV are HSE06's by our DFT code for the crystal's own cell, whose atoms were relaxed likewise, but on a k-mesh and with its symmetry kept. That widened the gap by 0.02 eV.", "At each structure's end our DFT code searched for a lower electronic state, with the net spin free. The atoms were held in that search, so it can miss a state that is lower only once they have moved. For the states that count it found none more than 0.03 eV lower.", "With r²SCAN, VASP also relaxed the states that are stable or nearly so in a larger supercell, of 168 atoms whose images lie 12.8 Å apart, and corrected them likewise. That changed their energies by +0.05 eV at 0, −0.01 eV at −1 and +0.05 eV at −2. HSE06 wasn't run in that cell, and its energies at those charges are given the same changes. Any other charge takes the change of the nearest one that was repeated without a trapped carrier. Where its own hole is spread and not trapped, that state takes the change of the one without it.", "It takes more than one electron at once (negative U), and there the charge −1 lies 0.19 eV higher. No positive state was found to be stable in the gap.", "Counting from the valence-band top, the study from r²SCAN's energies, in HSE06's gap of 4.06 eV on r²SCAN's structure, has (0/−2) at 1.33 eV.", "At a charge of −2, it has 6 O at 2.13 to 2.38 Å, where Nb had 6 O at 1.76 to 2.22 Å.", "The defect's own relaxation in HSE06 gained 0.22 eV at 0, 0.13 eV at −1 and 0.12 eV at −2.", "The following capture's numbers are only for information, and aren't settled, since one of its two states isn't counted as stable. At a charge of 0 the defect can capture an electron from the conduction-band bottom, which frees 2.55 eV. Its luminescence isn't settled, since with the atoms held the charge of −1 didn't stay on the defect, so these numbers are only for information. Of that relaxation, 0.21 eV is the correction for the cell's size, mostly for the ions' polarisation beyond it. The motion and its forces are only those within the cell. By the forces that set off that motion, the phonons' mean energy is 11 meV, and so the Huang–Rhys factor is 256. The two states' parabolas cross 0.00 eV up, which is the classical barrier to capture without light. Any error in HSE06's gap passes into these energies. This capture is at the level (0/−1), 1.53 eV above the valence-band top and 2.55 eV below the conduction-band bottom. That isn't among the levels above, since the state at a charge of −1 misses being stable by 0.19 eV where it comes nearest. In that state, with one unpaired electron and 78% of the atoms' spin on one O, it has 6 O at 2.16 to 2.38 Å, where Nb had 6 O at 1.76 to 2.22 Å.", "In such a compound of Nb, HSE06's gap may be too wide as well as too narrow, and the levels' depths err with it."], "on DD-RSH-CAM": ["Our DFT code then relaxed the perfect cell and three of the defect's structures in DD-RSH-CAM, on the same lattice. The perfect cell's atoms moved by up to 0.15 Å, which gained 1.88 eV, and the defect's structures were given the same moves beforehand. The valence-band top and the gap of 4.82 eV are DD-RSH-CAM's by our DFT code for the crystal's own cell, whose atoms were relaxed likewise, but on a k-mesh and with its symmetry kept. That hardly changed the gap. DD-RSH-CAM's share of exact exchange falls from 100% at short range to 18% at long range, which is the inverse of the crystal's electronic permittivity, and is half way between at 0.3 Å. Where a band edge is made of d levels whose shell isn't full, DD-RSH-CAM's gap can be far too wide: by 1 to 3 eV in the monoxides from MnO to NiO (Liu et al., 2020, J. Phys.: Condens. Matter 32, 015502). In our tests it is 0.7 eV too wide in TiO₂, whose shell is empty, and in LiCoO₂, whose cobalt has no moment, it is 6.5 eV where HSE06 gives 4.2.", "At each structure's end our DFT code searched for a lower electronic state, with the net spin free. The atoms were held in that search, so it can miss a state that is lower only once they have moved. For the states that count it found none more than 0.03 eV lower.", "With r²SCAN, VASP also relaxed the states that are stable or nearly so in a larger supercell, of 168 atoms whose images lie 12.8 Å apart, and corrected them likewise. That changed their energies by +0.05 eV at 0, −0.01 eV at −1 and +0.05 eV at −2. DD-RSH-CAM wasn't run in that cell, and its energies at those charges are given the same changes. Any other charge takes the change of the nearest one that was repeated without a trapped carrier. Where its own hole is spread and not trapped, that state takes the change of the one without it.", "No positive state was found to be stable in the gap.", "Counting from the valence-band top, the study from r²SCAN's energies, in HSE06's gap of 4.1 eV, has (0/−2) at 1.33 eV. That puts (0/−2) 2.73 eV below HSE06's conduction-band bottom.", "At a charge of −2, it has 6 O at 2.13 to 2.39 Å, where Nb had 6 O at 1.75 to 2.21 Å. At a charge of −1, with one unpaired electron and 81% of the atoms' spin on one O, it has 6 O at 2.15 to 2.39 Å, where Nb had 6 O at 1.75 to 2.21 Å. At a charge of 0, it has 6 O at 2.20 to 2.33 Å, where Nb had 6 O at 1.75 to 2.21 Å, and 2 O atoms have moved 0.8 Å off their sites, and two O have formed a bond of 1.40 Å.", "The defect's own relaxation in DD-RSH-CAM gained 0.42 eV at 0, 0.21 eV at −1 and 0.20 eV at −2.", "Of that relaxation, 0.36 eV is the correction for the cell's size, mostly for the ions' polarisation beyond it. The motion and its forces are only those within the cell. By the forces that set off that motion, the phonons' mean energy is 54 meV, and so the Huang–Rhys factor is 33. That makes the band 0.73 eV wide at half its height in the cold, and 0.83 eV at 300 K. The two states' parabolas cross 0.17 eV up, which is the classical barrier to capture without light. Any error in DD-RSH-CAM's gap passes into these energies. Stiff modes rule the phonons' mean energy, so the Huang–Rhys factor is a lower bound. This isn't the light of a transition within Gd's own d or f shells, which wasn't calculated. This hybrid's light, as it's calculated here, wasn't checked against measurement.", "The charge −1 is stable by only 0.05 eV, which is within this method's error, so it may not be stable at all.", "The search can miss holes that are trapped on separate anions, and the hybrid was given a further start for them only where its notes say so, on one choice of atoms. So a state with several holes may lie lower than any here, by some tenths of an eV or more, which would move or add levels on the valence band's side."]}, "run_times": ["HSE06 single point, with a search for lower states, in our DFT code, 2 runs (70 atoms): 276 to 1,119 s each on 8 vCPUs (AMD EPYC, Intel Xeon).", "HSE06 relaxation, with a search for lower states, in our DFT code, 4 runs (70 atoms): 216 to 1,334 s each on 8 vCPUs (AMD EPYC, Intel Xeon).", "HSE06 band edges of the host in our DFT code (14 atoms): 23 s on 16 vCPUs (AMD EPYC).", "HSE06 relaxation of the host's own cell in our DFT code (14 atoms): 71 s on 8 vCPUs (AMD EPYC).", "HSE06 band edges of the host in our DFT code (14 atoms): 105 s on 8 vCPUs (Intel Xeon).", "DD-RSH-CAM single point, with a search for lower states, in our DFT code, 2 runs (70 atoms): 346 to 458 s each on 8 vCPUs (AMD EPYC, Intel Xeon).", "DD-RSH-CAM relaxation, with a search for lower states, in our DFT code, 4 runs (70 atoms): 336 to 1,712 s each on 8 vCPUs (AMD EPYC, Intel Xeon).", "DD-RSH-CAM band edges of the host in our DFT code (14 atoms): 26 s on 16 vCPUs (AMD EPYC).", "DD-RSH-CAM relaxation of the host's own cell in our DFT code (14 atoms): 243 s on 8 vCPUs (Intel Xeon).", "DD-RSH-CAM band edges of the host in our DFT code (14 atoms): 176 s on 8 vCPUs (Intel Xeon).", "HSE06 single point of a reference in our DFT code, 2 runs (1 to 2 atoms): 20 to 27 s each on 8 vCPUs (AMD EPYC).", "r²SCAN single point, with a search for lower states, in our DFT code, 3 runs (70 atoms): 41 to 86 s each on 8 vCPUs (AMD EPYC, Intel Xeon).", "r²SCAN single point of a reference in our DFT code, 2 runs (1 to 2 atoms): 5 to 6 s each on 8 vCPUs (AMD EPYC)."]}